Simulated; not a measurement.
{"formula": "Mg2PdPt5", "space_group": "Pbam", "property": "relaxed structure and formation energy", "method": {"name": "r²SCAN", "program": "our DFT code", "known_error": "On alloys and other crystals with few anions or none in our tests, it missed measured formation enthalpies by 0.05 eV per atom and volumes by 1.5% on average. Its competing phases and elements may have used any of our builds. Put on one zero, their energies agreed within 0.13 meV per atom in nine of ten, but about one magnetic run in fifty ended in another state."}, "notes": ["A learned potential took the relaxation's first steps, and DFT finished it. No distortion of lower symmetry was looked for, except any that an order of spins or orbitals brings, so the crystal may be unstable against one.", "The values with spin–orbit coupling rest on a further run, with no atom moved. All the others leave it out. In our tests on six compounds, our DFT code and VASP differed by 0.01 eV per atom on average in the coupling's effect on the formation energy.", "The hull is built from a list of measured and predicted phases of these elements, in the same method. Most of those were relaxed by a learned potential and then loosely by DFT, which in a few left the potential's cell as it was.", "In our tests the cohesive energies of 22 transition metals missed by 0.4 eV per atom on average, and a compound carries its elements' errors in proportion.", "The states at the Fermi level are averaged over about 0.1 eV.", "A label such as Pt1 counts that element's sites, in the structure's order.", "The formation energy is relative to hcp Mg, fcc Pd (ferromagnetic in r²SCAN, unlike the real metal; the moments lower that metal by about 10 meV per Pd atom) and fcc Pt.", "Our list of phases has no other structure of this formula, so none was compared."], "values": {"formation_energy_eV_per_atom": -0.598, "energy_above_hull_meV_per_atom": 1, "cohesive_energy_eV_per_atom": 5.09, "band_gap_eV": 0.0, "states_at_fermi_level_per_eV_per_atom": 1.03, "unenhanced_sommerfeld_coefficient_mJ_per_K2_per_mol_of_atoms": 2.44, "density_g_per_cm3": 15.47, "volume_Å3_per_atom": 15.17, "magnetic_order": "none", "formation_energy_with_spin_orbit_eV_per_atom": -0.576, "band_gap_with_spin_orbit_eV": 0.0, "states_at_fermi_level_with_spin_orbit_per_eV_per_atom": 1.01, "dimensions_of_bonding": 3, "is_polar": false, "nearest_neighbours_Å": {"Mg–Pd": 2.76, "Pt–Pt": 2.77}, "neighbours": {"Mg": "2 Pd at 2.76 Å and 10 Pt at 2.77 to 2.80 Å [cuboctahedron]", "Pd": "4 Mg at 2.76 Å and 8 Pt (2 at 2.78, 2 at 2.79 and 4 at 2.80 Å) [cuboctahedron]", "Pt1": "6 Pt at 2.77 Å, 2 Pd at 2.78 Å and 4 Mg at 2.79 Å [cuboctahedron]", "Pt2": "6 Pt (4 at 2.77 and 2 at 2.78 Å), 4 Mg (1 at 2.77 and 3 at 2.78 Å) and 2 Pd at 2.80 Å [cuboctahedron]", "Pt3": "7 Pt (3 at 2.77 and 4 at 2.78 Å), 4 Mg (2 at 2.78 and 2 at 2.80 Å) and 1 Pd at 2.79 Å [cuboctahedron]"}, "shortest_distances_of_other_pairs_Å": {"Mg–Mg": 3.86, "Pd–Pd": 3.93}, "lowest_mixture_of_other_formulas": [{"formula": "MgPt3", "space_group": "Pm-3m", "share_of_atoms": 0.833, "formation_energy_eV_per_atom": -0.625, "structure_is_from": "the Materials Project"}, {"formula": "MgPd3", "space_group": "I4/mmm", "share_of_atoms": 0.167, "formation_energy_eV_per_atom": -0.471, "structure_is_from": "the Materials Project"}], "energy_above_that_mixture_meV_per_atom": 1}, "structure": {"cell": {"a": 5.557, "b": 11.108, "c": 3.932}, "sites": [["Mg", "4g", 0.2441, 0.1236, 0], ["Pd", "2b", 0, 0, 0.5], ["Pt", "2d", 0, 0.5, 0.5], ["Pt", "4g", 0.245, 0.3736, 0], ["Pt", "4h", 0.0084, 0.7491, 0.5]], "relaxed_in": "r²SCAN", "before_relaxation": {"source": "a calculated one from the Alexandria database", "space_group": "Pbam", "cell": {"a": 5.611, "b": 11.215, "c": 3.952}, "sites": [["Mg", "4g", 0.2439, 0.1236, 0], ["Pd", "2b", 0, 0, 0.5], ["Pt", "2d", 0, 0.5, 0.5], ["Pt", "4g", 0.2446, 0.3736, 0], ["Pt", "4h", 0.0085, 0.7493, 0.5]]}}, "notes_on_the_results": {"notes": ["The relaxed crystal is itself among the listed phases, one from Alexandria.", "No lower state came from starting with parallel or opposed spins."]}, "run_times": {"relaxation_and_ground_state": ["The learned potential PET-MAD, first guess at the structure, which DFT may not use (16 atoms): 14 s on 4 vCPUs (AMD EPYC).", "Our DFT code, r²SCAN single point, 5 runs (16 atoms): from 23 s (160 k-points, light settings) to 32 s (168 k-points, light settings) on 4 vCPUs (Intel Xeon), summing to 2.2 min.", "Our DFT code, r²SCAN single point, 18 runs: from 10 s (16 atoms, 140 k-points, spin-polarised, light settings) to 96 s (32 atoms, 96 k-points, spin-polarised, light settings) on 16 vCPUs, summing to 6.5 min.", "Our DFT code, r²SCAN relaxation, 2 runs (16 atoms): 10 s (180 k-points, 5 steps) and 16 s (378 k-points, 4 steps) on 16 vCPUs (AMD EPYC).", "Our DFT code, r²SCAN single point with band energies (16 atoms, 180 k-points, bands at 179 k-points): 23 s on 16 vCPUs (AMD EPYC).", "Our DFT code, r²SCAN single point with density of states (16 atoms, 108 k-points, 864-point k-mesh for the density of states): 18 s on 16 vCPUs (AMD EPYC).", "Our DFT code, r²SCAN+SOC single point with density of states (16 atoms, 108 k-points, 864-point k-mesh for the density of states): 62 s on 16 vCPUs (Intel Xeon).", "Together these used 2.5 vCPU-hours."]}}